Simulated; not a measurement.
{"formula": "ZrPt4In", "space_group": "Cmcm", "property": "relaxed structure and formation energy", "method": {"name": "r²SCAN", "program": "our DFT code", "known_error": "On alloys and other crystals with few anions or none in our tests, it missed measured formation enthalpies by 0.05 eV per atom and volumes by 1.5% on average. Its competing phases and elements may have used any of our builds. Put on one zero, their energies agreed within 0.13 meV per atom in nine of ten, but about one magnetic run in fifty ended in another state."}, "notes": ["A learned potential took the relaxation's first steps, and DFT finished it. No distortion of lower symmetry was looked for, except any that an order of spins or orbitals brings, so the crystal may be unstable against one.", "The values with spin–orbit coupling rest on a further run, with no atom moved. All the others leave it out. In our tests on six compounds, our DFT code and VASP differed by 0.01 eV per atom on average in the coupling's effect on the formation energy.", "The hull is built from a list of measured and predicted phases of these elements, in the same method. Most of those were relaxed by a learned potential and then loosely by DFT, which in a few left the potential's cell as it was.", "In our tests the cohesive energies of 22 transition metals missed by 0.4 eV per atom on average, and a compound carries its elements' errors in proportion.", "The states at the Fermi level are averaged over about 0.1 eV.", "A label such as Pt1 counts that element's sites, in the structure's order.", "The formation energy is relative to ω-Zr (lower in r²SCAN than its usual form), fcc Pt and tetragonal In.", "Our list of phases has no other structure of this formula, so none was compared."], "structure": {"cell": {"a": 4.018, "b": 18.914, "c": 5.601}, "sites": [["Zr", "4c", 0, 0.4198, 0.25], ["Pt", "4a", 0, 0, 0], ["Pt", "4c", 0, 0.5721, 0.25], ["Pt", "8f", 0, 0.1495, 0.0029], ["In", "4c", 0, 0.7285, 0.25]], "relaxed_in": "r²SCAN", "before_relaxation": {"source": "a calculated one from the Alexandria database", "space_group": "Cmcm", "cell": {"a": 4.037, "b": 19.108, "c": 5.651}, "sites": [["Zr", "4c", 0, 0.4206, 0.25], ["Pt", "4a", 0, 0, 0], ["Pt", "4c", 0, 0.5721, 0.25], ["Pt", "8f", 0, 0.1493, 0.0024], ["In", "4c", 0, 0.7287, 0.25]]}}, "values": {"formation_energy_eV_per_atom": -0.896, "energy_above_hull_meV_per_atom": 58, "cohesive_energy_eV_per_atom": 6.03, "band_gap_eV": 0.0, "states_at_fermi_level_per_eV_per_atom": 0.29, "unenhanced_sommerfeld_coefficient_mJ_per_K2_per_mol_of_atoms": 0.68, "density_g_per_cm3": 15.39, "volume_Å3_per_atom": 17.73, "magnetic_order": "none", "formation_energy_with_spin_orbit_eV_per_atom": -0.863, "band_gap_with_spin_orbit_eV": 0.0, "states_at_fermi_level_with_spin_orbit_per_eV_per_atom": 0.32, "dimensions_of_bonding": 3, "is_polar": false, "nearest_neighbours_Å": {"Pt–In": 2.71, "Pt–Pt": 2.77, "Zr–Pt": 2.79}, "neighbours": {"Zr": "11 Pt (4 at 2.79, 2 at 2.80 and 5 at 2.88 Å)", "Pt1": "8 Pt (6 at 2.80 and 2 at 2.83 Å) and 4 Zr at 2.88 Å [cuboctahedron]", "Pt2": "8 Pt (4 at 2.80 and 4 at 2.85 Å), 3 Zr (2 at 2.80 and 1 at 2.88 Å) and 1 In at 2.96 Å [cuboctahedron]", "Pt3": "3 In (1 at 2.71 and 2 at 2.86 Å), 5 Pt (1 at 2.77, 2 at 2.83 and 2 at 2.85 Å) and 2 Zr at 2.79 Å", "In": "7 Pt (2 at 2.71, 4 at 2.86 and 1 at 2.96 Å)"}, "shortest_distances_of_other_pairs_Å": {"In–In": 3.54, "Zr–In": 3.96}, "lowest_mixture_of_other_formulas": [{"formula": "ZrPt3", "space_group": "P6_3/mmc", "share_of_atoms": 0.667, "formation_energy_eV_per_atom": -1.119, "structure_is_from": "the Materials Project"}, {"formula": "PtIn", "space_group": "P6_3/mmc", "share_of_atoms": 0.333, "formation_energy_eV_per_atom": -0.626, "structure_is_from": "OQMD"}], "energy_above_that_mixture_meV_per_atom": 58}, "notes_on_the_results": {"notes": ["No lower state came from starting with parallel spins.", "Its electrons could fill whole bands, but these overlap the next by at least 1.77 eV."]}, "run_times": {"relaxation_and_ground_state": ["The learned potential PET-MAD, first guess at the structure, which DFT may not use (12 atoms): 13 s on 4 vCPUs (Intel Xeon).", "Our DFT code, r²SCAN single point, 2 runs (12 atoms): 21 s (40 k-points, spin-polarised) and 21 s (200 k-points, light settings) on 4 vCPUs (Intel Xeon).", "Our DFT code, r²SCAN single point, 3 runs (12 atoms): from 8 s to 13 s (both of those: 200 k-points, spin-polarised, light settings) on 16 vCPUs, summing to 29 s.", "Our DFT code, r²SCAN relaxation (12 atoms, 216 k-points, 4 steps): 10 s on 16 vCPUs (AMD EPYC).", "Our DFT code, r²SCAN single point with band energies (12 atoms, 240 k-points, bands at 186 k-points): 24 s on 16 vCPUs (Intel Xeon).", "Our DFT code, r²SCAN single point with density of states (12 atoms, 135 k-points, 1,080-point k-mesh for the density of states): 7 s on 16 vCPUs (AMD EPYC).", "Our DFT code, r²SCAN+SOC single point with density of states (12 atoms, 135 k-points, 1,080-point k-mesh for the density of states): 32 s on 16 vCPUs (AMD EPYC).", "Together these used 31 vCPU-minutes."]}}